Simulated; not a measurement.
{"material": "Pnma GeSe(001) on I-42d AgAlTe₂(101)", "family": "junctions of semiconductors and insulators", "design": {"substrate": "AgAlTe2", "film": "GeSe", "fit": 1}, "method": "One abrupt interface between two stoichiometric slabs in vacuum, at 0 K, with the film strained to the substrate. Indices are on the axes of each space group's standard setting. Each crystal was relaxed beforehand in r²SCAN+rVV10 in VASP. The learned potential PET-MAD ranked its faces and endings, and with D3 chose the arrangement, and but for magnetic metals and some other magnets set the film's thinning and inner displacements and each slab's far face, which DFT holds as they are. r²SCAN+rVV10 in our DFT code (PAW, 480 eV, dipole correction) relaxed up to 6 Å on each side of the interface, and the same atoms of each slab alone, for up to three pairs of endings. The values are those of the pair with the highest work of separation less the cost of its two cuts, which is the potential's less what the bare slabs gain in DFT. Band edges are those of the unstrained bulk crystals in HSE06, plus any spin–orbit shift from r²SCAN in VASP, lined up by the atoms' potentials in each slab's middle, and followed to the interface along any field there.", "check_against_measurements": {"summary": "The valence offsets were compared with published measurements on 103 pairs, whatever face was measured, and the conduction offsets on 40, many of them derived from measured gaps. They were 0.91 and 0.93 eV off (root mean square). Half of the valence offsets were within 0.38 eV, but 19 missed by over 1 eV, and the worst by 3.9 eV. Sorted afterwards, those with a face that is said to be made neutral by a partly filled plane, or with a warning of a field, did no better than predicting no change, and those with a gap of over 6 eV were about 1.2 eV off. The work and the dipole are unchecked. About a fifth of the library was added after this comparison: most of its magnets, ordered alloys and semimetals, every crystal of over 24 atoms, and those with Pr, Nd or a noble gas.", "properties": {"valence offset": {"bar": "missed, with a mean error in a change of 0.92 eV, against a bar of 0.35 and 1.76 for predicting no change", "least_change_taken_as_resolved": "0.95 eV"}, "conduction offset": {"bar": "missed, with a mean error in a change of 0.70 eV, against a bar of 0.35 and 1.42 for predicting no change", "least_change_taken_as_resolved": "0.95 eV"}}}, "known_limit": "Our DFT code often warns that a k-mesh, which is shifted off Γ, lacks the crystal's symmetry. For 107 bulk crystals with that warning, the HSE06 gaps were within 0.1 eV of VASP's. Its effect on the slabs is untested.", "warnings": ["Nothing tests how far the two crystals would react in time, or whether this interface could be grown. Other faces, endings or oxygen contents can give very different values."], "caution": "Some of these results are doubtful; see the notes after them.", "substrate": {"formula": "AgAlTe2", "space_group": "I-42d", "lattice_lengths_A": [6.338, 6.338, 12.03], "face": "(101)", "cells_in_the_ending": 1, "outer_planes_before_relaxing": "Ag, Te at 0.7 Å, Ag at 1.4 Å, Te at 2.2 Å", "on_the_relaxed_bare_face": "each element's outermost atom lies at a depth of 0.0 Å for Te, 0.7 Å for Ag and 2.3 Å for Al", "hse06_gap_eV": 1.96, "r2scan_rvv10_gap_without_spin_orbit_coupling_eV": 1.71, "spin_orbit_coupling_included": true, "bare_ionisation_energy_eV": 5.44, "bare_electron_affinity_eV": 3.48}, "film": {"formula": "GeSe", "space_group": "Pnma", "lattice_lengths_A": [10.904, 3.785, 4.571], "face": "(001)", "cells_in_the_ending": 1, "outer_planes_before_relaxing": "Ge, Se₂ at 1.8 Å, Ge at 2.3 Å", "on_the_relaxed_bare_face": "each element's outermost atom lies at a depth of 0.0 Å for Ge and 1.2 Å for Se", "note": "The lattice lengths are the unstrained crystal's, and the bare levels the strained film's.", "hse06_gap_eV": 1.33, "r2scan_rvv10_gap_without_spin_orbit_coupling_eV": 1.04, "spin_orbit_coupling_included": true, "bare_ionisation_energy_eV": 4.83, "bare_electron_affinity_eV": 3.5}, "fit": "3 cells of GeSe(001) on 3 of AgAlTe₂(101), with [1-10] along [1-3-1], in 129.3 Å² and 216 atoms; the film is strained by +3.1% and +1.2% in the plane and −3.1% along its normal", "values": {"valence_offset_eV": 0.52, "conduction_offset_eV": -0.11, "work_of_separation_J_per_m2": 0.3, "shortest_distance_across_A": 2.58, "interface_dipole_eV": -0.09, "alignment": "between types I and II, as the two conduction edges are nearly level"}, "standard_errors": {"valence_offset_eV": 0.04, "conduction_offset_eV": 0.04, "interface_dipole_eV": 0.01, "shortest_distance_across_A": 0.02}, "definitions": {"valence_offset_eV": "The film's valence edge less the substrate's.", "conduction_offset_eV": "The film's conduction edge less the substrate's.", "work_of_separation_J_per_m2": "The energy to part the interface into two relaxed slabs, with the film still strained.", "shortest_distance_across_A": "The shortest distance between an atom of the substrate and one of the film.", "interface_dipole_eV": "How far joining raises the film's levels against the substrate's, from where a common vacuum level puts them.", "standard_errors": "Rough allowances for tied endings, a field in a slab, charge in r²SCAN's bands or a semimetal's gap on the k-mesh. They aren't statistical, and leave out the method's own error."}, "search": ["the learned potential PET-MAD, with D3's dispersion, relaxed 64 placings of 2 pairs of endings, and has a work of separation of 0.27 J/m² for this one", "AgAlTe₂ ends, before relaxing and in one cell of its face, in Ag, Te at 0.7 Å, Ag at 1.4 Å, Te at 2.2 Å", "GeSe ends, before relaxing and in one cell of its face, in Ge, Se₂ at 1.8 Å, Ge at 2.3 Å"], "other_endings": ["in the same DFT with AgAlTe₂ ending in Te, Al at 0.6 Å, Te at 1.3 Å, Al at 2.0 Å, which ranks 0.00 J/m² behind: valence offset +0.60 eV, conduction offset −0.03 eV, dipole −0.12 eV and work of separation 0.29 J/m², with a bare ionisation energy of 5.55 eV for AgAlTe₂ and Ge–Al nearest across (its joined cell's furthest atom, of Ge, moved 1.25 Å; less sure, for a rearranged joined cell)", "another pair of endings ties with the first, in this ranking or in the potential's alone, so its values could have come first"], "bonding": "shortest distance across 2.58 Å (Se–Ag, the film's atom first); contacts within 1.17 times their covalent radii and 0.7 Å of both atoms' shortest: Se–Ag 0.8 per nm² at 2.58 Å, Ge–Ag 3.1 per nm² at 2.59–3.10 Å, Ge–Te 0.8 per nm² at 2.66 Å", "structure": {"cell_A": [[9.507, 6.799, 0.0], [-9.507, 6.799, 0.0], [0.0, 0.0, 60.48]], "symbols": "Te Al Te Al Te Ag Te Ag Te Al Te Al Te Ag Te Ag Te Al Te Al Te Ag Te Ag Te Al Te Al Te Ag Te Ag Te Al Te Al Te Ag Te Ag Te Al Te Al Te Ag Te Ag Te Al Te Al Te Ag Te Ag Te Al Te Al Te Ag Te Ag Te Al Te Al Te Ag Te Ag Te Al Te Al Te Ag Te Ag Te Al Te Al Te Ag Te Ag Te Al Te Al Te Ag Te Ag Ge Se Se Ge Ge Se Se Ge Ge Se Se Ge Ge Se Se Ge Ge Se Se Ge Ge Se Se Ge Ge Se Se Ge Ge Se Se Ge Ge Se Se Ge Ge Se Se Ge Ge Se Se Ge Ge Se Se Ge Ge Se Se Ge Ge Se Se Ge Ge Se Se Ge Ge Se Se Ge Ge Se Se Ge Ge Se Se Ge Ge Se Se Ge Ge Se Se Ge Ge Se Se Ge Ge Se Se Ge Ge Se Se Ge Ge Se Se Ge Ge Se Se Ge Ge Se Se Ge Ge Se Se Ge Ge Se Se Ge Ge Se Se Ge Ge Se Se Ge", "substrate_atoms": 96, "positions_from_the_learned_potential_A": [[-1.51, 7.98, 7.75], [-0.42, 9.89, 9.0], [-4.7, 5.38, 8.7], [3.17, 7.31, 9.62], [1.71, 9.44, 10.35], [-6.19, 4.86, 11.0], [-1.74, 6.78, 11.77], [-0.02, 8.86, 12.45], [-4.75, 4.2, 13.29], [-0.0, 13.01, 13.88], [1.71, 8.28, 14.58], [3.17, 10.35, 15.28], [1.58, 12.36, 15.87], [-0.0, 7.69, 16.68], [-1.71, 9.76, 17.39], [-0.0, 11.83, 18.09], [1.58, 7.16, 18.9], [3.17, 9.17, 19.49], [1.71, 11.24, 20.19], [-6.34, 6.51, 20.89], [-1.58, 8.51, 21.48], [-0.0, 10.64, 22.29], [-4.88, 5.91, 22.99], [3.17, 7.98, 23.69], [1.55, 10.11, 24.56], [-6.36, 5.34, 25.06], [-1.47, 7.39, 25.79], [-0.0, 9.43, 26.6], [-4.55, 4.81, 26.89], [-3.55, 7.48, 27.59], [1.03, 8.55, 28.82], [3.03, 10.12, 28.04], [-7.85, 7.98, 7.75], [2.75, 3.09, 9.0], [-1.53, 12.18, 8.7], [-3.16, 7.31, 9.62], [-4.62, 9.44, 10.35], [6.48, 4.86, 11.0], [-8.07, 6.78, 11.77], [-6.36, 8.86, 12.45], [-1.58, 11.0, 13.29], [3.17, 6.21, 13.88], [-4.62, 8.28, 14.58], [-3.17, 10.35, 15.28], [4.75, 5.56, 15.87], [-6.34, 7.69, 16.68], [1.46, 2.96, 17.39], [3.17, 5.03, 18.09], [-4.75, 7.16, 18.9], [-3.17, 9.17, 19.49], [4.88, 4.44, 20.19], [6.34, 6.51, 20.89], [1.58, 1.72, 21.48], [3.17, 3.84, 22.29], [7.79, 5.91, 22.99], [-3.17, 7.98, 23.69], [-4.79, 10.12, 24.53], [6.39, 5.24, 25.11], [-7.73, 7.43, 25.82], [3.27, 2.69, 26.66], [-1.67, 11.4, 27.2], [0.04, 13.49, 27.81], [-5.09, 9.21, 28.93], [5.5, 4.96, 29.08], [4.82, 7.98, 7.75], [-3.58, 3.09, 9.0], [1.63, 5.38, 8.7], [0.0, 0.51, 9.62], [-1.45, 2.64, 10.35], [0.15, 4.86, 11.0], [4.6, 6.78, 11.77], [6.32, 8.86, 12.45], [1.58, 4.2, 13.29], [-3.17, 6.21, 13.88], [-1.46, 1.48, 14.58], [-0.0, 3.55, 15.28], [-1.58, 5.56, 15.87], [6.34, 7.69, 16.68], [4.62, 9.76, 17.39], [-3.17, 5.03, 18.09], [7.92, 7.16, 18.9], [-0.0, 2.37, 19.49], [-1.46, 4.44, 20.19], [-0.0, 6.51, 20.89], [4.75, 8.51, 21.48], [-3.17, 3.84, 22.29], [1.46, 5.91, 22.99], [-0.0, 1.18, 23.69], [-1.5, 3.35, 24.4], [0.02, 5.35, 25.13], [4.93, 7.37, 25.74], [-3.11, 2.67, 26.3], [1.56, 4.69, 27.17], [3.01, 7.1, 27.63], [-1.71, 2.08, 28.38], [0.01, 4.23, 29.37], [-2.59, 8.81, 52.73], [-1.58, 6.86, 51.38], [1.86, 8.36, 51.5], [-3.06, 4.78, 50.96], [3.26, 6.98, 49.82], [-4.5, 6.1, 49.31], [4.7, 9.01, 49.27], [-3.03, 8.16, 48.7], [3.26, 10.33, 47.59], [-1.62, 6.78, 47.04], [1.81, 8.32, 46.98], [-3.07, 4.75, 46.51], [3.26, 7.01, 45.29], [-4.53, 6.05, 44.81], [4.71, 9.04, 44.76], [-3.07, 8.08, 44.3], [3.26, 10.34, 43.06], [-1.62, 6.78, 42.61], [1.81, 8.32, 42.55], [-3.07, 4.75, 42.08], [3.26, 7.01, 40.86], [-4.53, 6.05, 40.38], [4.71, 9.04, 40.33], [-3.07, 8.08, 39.87], [3.26, 10.34, 38.63], [-1.62, 6.78, 38.18], [1.81, 8.32, 38.12], [-3.07, 4.75, 37.65], [3.26, 7.01, 36.43], [-4.53, 6.05, 35.95], [4.73, 9.03, 35.91], [-3.1, 8.1, 35.36], [3.32, 10.39, 34.25], [-1.63, 6.82, 33.7], [1.86, 8.34, 33.61], [-3.0, 4.77, 33.14], [3.24, 6.97, 31.94], [-4.44, 6.09, 31.43], [4.84, 8.91, 31.38], [-5.81, 4.26, 30.38], [3.75, 4.28, 52.73], [-4.75, 9.13, 51.38], [-1.31, 10.62, 51.5], [-6.23, 7.04, 50.96], [0.09, 9.25, 49.82], [1.83, 1.57, 49.31], [1.53, 11.27, 49.27], [3.31, 3.62, 48.7], [0.09, 12.6, 47.59], [-4.79, 9.04, 47.04], [-1.36, 10.59, 46.98], [-6.24, 7.01, 46.51], [0.09, 9.28, 45.29], [1.81, 1.52, 44.81], [1.55, 11.3, 44.76], [3.26, 3.55, 44.3], [0.1, 12.61, 43.06], [-4.79, 9.04, 42.61], [-1.36, 10.59, 42.55], [-6.24, 7.01, 42.08], [0.09, 9.28, 40.86], [1.81, 1.52, 40.38], [1.55, 11.3, 40.33], [3.26, 3.55, 39.87], [0.1, 12.61, 38.63], [-4.79, 9.04, 38.18], [-1.36, 10.59, 38.12], [-6.24, 7.01, 37.65], [0.09, 9.28, 36.43], [1.81, 1.52, 35.95], [1.57, 11.3, 35.9], [3.27, 3.54, 35.35], [0.11, 12.67, 34.28], [-4.81, 9.03, 33.63], [-1.36, 10.6, 33.75], [-6.24, 7.0, 33.11], [0.08, 9.3, 32.02], [1.76, 1.57, 31.46], [1.56, 11.41, 31.73], [-8.94, 6.48, 30.33], [0.58, 6.55, 52.73], [1.59, 4.59, 51.38], [5.02, 6.09, 51.5], [0.11, 2.51, 50.96], [6.43, 4.72, 49.82], [-1.34, 3.83, 49.31], [7.87, 6.74, 49.27], [0.14, 5.89, 48.7], [6.42, 8.07, 47.59], [1.55, 4.51, 47.04], [4.98, 6.05, 46.98], [0.1, 2.48, 46.51], [6.43, 4.74, 45.29], [-1.36, 3.79, 44.81], [7.88, 6.77, 44.76], [0.1, 5.82, 44.3], [6.43, 8.08, 43.06], [1.55, 4.51, 42.61], [4.98, 6.05, 42.55], [0.1, 2.48, 42.08], [6.43, 4.74, 40.86], [-1.36, 3.79, 40.38], [7.88, 6.77, 40.33], [0.1, 5.82, 39.87], [6.43, 8.08, 38.63], [1.55, 4.51, 38.18], [4.98, 6.05, 38.12], [0.1, 2.48, 37.65], [6.43, 4.74, 36.43], [-1.36, 3.79, 35.95], [7.86, 6.79, 35.94], [0.11, 5.81, 35.36], [6.46, 8.11, 34.21], [1.57, 4.47, 33.69], [4.98, 6.04, 33.62], [0.03, 2.5, 33.18], [6.46, 4.68, 32.04], [-1.28, 3.87, 31.57], [7.86, 6.81, 31.55], [6.13, 7.37, 29.81]], "relaxed_positions_A": [[-1.51, 7.98, 7.75], [-0.42, 9.89, 9.0], [-4.7, 5.38, 8.7], [3.17, 7.31, 9.62], [1.71, 9.44, 10.35], [-6.19, 4.86, 11.0], [-1.74, 6.78, 11.77], [-0.02, 8.86, 12.45], [-4.75, 4.2, 13.29], [0.0, 13.01, 13.88], [1.71, 8.28, 14.58], [3.17, 10.35, 15.28], [1.58, 12.36, 15.87], [0.0, 7.69, 16.68], [-1.71, 9.76, 17.39], [0.0, 11.83, 18.09], [1.58, 7.16, 18.9], [3.17, 9.17, 19.49], [1.71, 11.24, 20.19], [-6.34, 6.51, 20.89], [-1.58, 8.51, 21.48], [0.0, 10.64, 22.29], [-4.88, 5.91, 22.99], [3.17, 7.98, 23.69], [1.55, 10.11, 24.55], [-6.36, 5.34, 25.07], [-1.46, 7.41, 25.79], [0.03, 9.43, 26.62], [-4.55, 4.81, 26.9], [-3.51, 7.46, 27.6], [1.04, 8.54, 28.84], [3.07, 10.06, 28.05], [-7.85, 7.98, 7.75], [2.75, 3.09, 9.0], [-1.53, 12.18, 8.7], [-3.16, 7.31, 9.62], [-4.62, 9.44, 10.35], [6.48, 4.86, 11.0], [-8.07, 6.78, 11.77], [-6.36, 8.86, 12.45], [-1.58, 11.0, 13.29], [3.17, 6.21, 13.88], [-4.62, 8.28, 14.58], [-3.17, 10.35, 15.28], [4.75, 5.56, 15.87], [-6.34, 7.69, 16.68], [1.46, 2.96, 17.39], [3.17, 5.03, 18.09], [-4.75, 7.16, 18.9], [-3.17, 9.17, 19.49], [4.88, 4.44, 20.19], [6.34, 6.51, 20.89], [1.58, 1.72, 21.48], [3.17, 3.84, 22.29], [7.79, 5.91, 22.99], [-3.17, 7.98, 23.69], [-4.79, 10.11, 24.53], [6.39, 5.24, 25.12], [-7.73, 7.44, 25.83], [3.28, 2.68, 26.67], [-1.67, 11.39, 27.21], [0.01, 13.52, 27.81], [-5.08, 9.18, 28.93], [5.48, 4.94, 29.09], [4.82, 7.98, 7.75], [-3.58, 3.09, 9.0], [1.63, 5.38, 8.7], [0.0, 0.51, 9.62], [-1.45, 2.64, 10.35], [0.15, 4.86, 11.0], [4.6, 6.78, 11.77], [6.32, 8.86, 12.45], [1.58, 4.2, 13.29], [-3.17, 6.21, 13.88], [-1.46, 1.48, 14.58], [0.0, 3.55, 15.28], [-1.58, 5.56, 15.87], [6.34, 7.69, 16.68], [4.62, 9.76, 17.39], [-3.17, 5.03, 18.09], [7.92, 7.16, 18.9], [0.0, 2.37, 19.49], [-1.46, 4.44, 20.19], [0.0, 6.51, 20.89], [4.75, 8.51, 21.48], [-3.17, 3.84, 22.29], [1.46, 5.91, 22.99], [0.0, 1.18, 23.69], [-1.49, 3.35, 24.4], [0.02, 5.35, 25.14], [4.93, 7.36, 25.74], [-3.11, 2.66, 26.31], [1.58, 4.69, 27.17], [3.04, 7.08, 27.66], [-1.73, 2.08, 28.42], [0.06, 4.27, 29.39], [-2.59, 8.81, 52.71], [-1.59, 6.86, 51.36], [1.85, 8.36, 51.48], [-3.06, 4.78, 50.94], [3.25, 6.98, 49.8], [-4.51, 6.1, 49.29], [4.69, 9.01, 49.25], [-3.03, 8.16, 48.68], [3.25, 10.33, 47.57], [-1.62, 6.78, 47.02], [1.8, 8.32, 46.96], [-3.08, 4.75, 46.49], [3.26, 7.01, 45.27], [-4.53, 6.05, 44.79], [4.71, 9.04, 44.74], [-3.08, 8.09, 44.28], [3.26, 10.34, 43.04], [-1.62, 6.78, 42.59], [1.8, 8.32, 42.53], [-3.08, 4.75, 42.06], [3.26, 7.01, 40.84], [-4.53, 6.05, 40.36], [4.71, 9.04, 40.31], [-3.08, 8.09, 39.85], [3.26, 10.34, 38.61], [-1.62, 6.78, 38.16], [1.8, 8.32, 38.1], [-3.08, 4.75, 37.63], [3.26, 7.01, 36.41], [-4.53, 6.05, 35.93], [4.71, 9.03, 35.88], [-3.11, 8.1, 35.35], [3.3, 10.39, 34.21], [-1.63, 6.83, 33.68], [1.85, 8.33, 33.59], [-2.99, 4.77, 33.15], [3.26, 6.99, 31.9], [-4.46, 6.08, 31.45], [4.87, 8.94, 31.4], [-5.82, 4.25, 30.39], [3.75, 4.28, 52.71], [-4.76, 9.13, 51.36], [-1.32, 10.62, 51.48], [-6.23, 7.04, 50.94], [0.08, 9.25, 49.8], [1.83, 1.57, 49.29], [1.53, 11.27, 49.25], [3.31, 3.62, 48.68], [0.08, 12.6, 47.57], [-4.79, 9.04, 47.02], [-1.37, 10.59, 46.96], [-6.25, 7.01, 46.49], [0.09, 9.28, 45.27], [1.81, 1.52, 44.79], [1.54, 11.3, 44.74], [3.26, 3.55, 44.28], [0.09, 12.61, 43.04], [-4.79, 9.04, 42.59], [-1.37, 10.59, 42.53], [-6.25, 7.01, 42.06], [0.09, 9.28, 40.84], [1.81, 1.52, 40.36], [1.54, 11.3, 40.31], [3.26, 3.55, 39.85], [0.09, 12.61, 38.61], [-4.79, 9.04, 38.16], [-1.37, 10.59, 38.1], [-6.25, 7.01, 37.63], [0.09, 9.28, 36.41], [1.81, 1.52, 35.93], [1.56, 11.3, 35.88], [3.27, 3.54, 35.35], [0.1, 12.66, 34.25], [-4.81, 9.03, 33.62], [-1.39, 10.61, 33.76], [-6.24, 7.0, 33.13], [0.06, 9.31, 32.01], [1.74, 1.56, 31.47], [1.54, 11.42, 31.77], [-8.94, 6.48, 30.33], [0.58, 6.55, 52.71], [1.58, 4.59, 51.36], [5.02, 6.09, 51.48], [0.1, 2.51, 50.94], [6.42, 4.72, 49.8], [-1.34, 3.83, 49.29], [7.86, 6.74, 49.25], [0.14, 5.89, 48.68], [6.42, 8.07, 47.57], [1.55, 4.51, 47.02], [4.97, 6.05, 46.96], [0.09, 2.48, 46.49], [6.43, 4.74, 45.27], [-1.36, 3.79, 44.79], [7.88, 6.77, 44.74], [0.09, 5.82, 44.28], [6.43, 8.08, 43.04], [1.55, 4.51, 42.59], [4.97, 6.05, 42.53], [0.09, 2.48, 42.06], [6.43, 4.74, 40.84], [-1.36, 3.79, 40.36], [7.88, 6.77, 40.31], [0.09, 5.82, 39.85], [6.43, 8.08, 38.61], [1.55, 4.51, 38.16], [4.97, 6.05, 38.1], [0.09, 2.48, 37.63], [6.43, 4.74, 36.41], [-1.36, 3.79, 35.93], [7.86, 6.79, 35.92], [0.1, 5.81, 35.35], [6.47, 8.13, 34.2], [1.56, 4.46, 33.68], [4.97, 6.04, 33.61], [0.01, 2.5, 33.19], [6.47, 4.7, 32.01], [-1.29, 3.86, 31.55], [7.87, 6.82, 31.55], [6.11, 7.36, 29.83]], "largest_force_eV_per_A": 0.03}, "notes_on_the_results": {"warnings": ["The joined cell has rearranged, moving an atom of Ag in AgAlTe₂ by 1.5 Å, and another search could end elsewhere.", "Alone, the slab of AgAlTe₂ has rearranged, moving an atom of Ag by 1.3 Å. Its bare levels are that slab's, and the work is measured against it.", "The calculated cell of GeSe differs in shape from its measured one by over 5%, so the fit and the strains may not be the real crystal's."]}, "run_times": ["structure search with the learned potential PET-MAD and D3 (216 atoms): 728 s on 16 vCPUs (Intel Xeon).", "r²SCAN+rVV10 potentials and edges of a bulk crystal in our DFT code, 2 runs (8 atoms): 5 to 7 s each on 16 vCPUs (AMD EPYC).", "HSE06 band edges of a bulk crystal in our DFT code, 2 runs (8 atoms): 10 to 17 s each on 16 vCPUs (AMD EPYC).", "r²SCAN+rVV10 relaxation of a slab in our DFT code, 5 runs (96 to 216 atoms): 243 to 1,750 s each on 16 vCPUs (Intel Xeon).", "r²SCAN+rVV10 single point of a slab in our DFT code, 5 runs (96 to 216 atoms): 51 to 625 s each on 16 vCPUs (AMD EPYC, Intel Xeon)."]}